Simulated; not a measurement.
{"what": "The passage of one Ga atom through monolayer 1H-WSe₂ with two neighbouring empty Se columns.", "series": ["Metals through monolayer 1H-WSe₂ with two neighbouring empty Se columns (the metal changes)", "Ga through openings in monolayer 1H-WSe₂ (the opening changes)"], "method": "Plane-wave PAW DFT in our DFT code, with a smooth cutoff about 450 eV, Gaussian smearing of 0.01 eV, a dipole correction and a search for lower electronic states at each minimum and top. Structures, and every value that names no other method, are from r²SCAN+rVV10 on Γ alone, at its own lattice constant. The values of HSE06+rVV10, rev-vdW-DF2, RPBE are single points at those structures, and not their own minima or saddles. HSE06's rVV10 has our DFT code's own fitted damping. RPBE has no dispersion. Each value under energies includes the change that r²SCAN+rVV10 gave on a Γ-centred 3×3 k-mesh. The periodic cell is neutral, with one guest, and the sheet free-standing, with no substrate, metal film or field. Energies are static, with no zero-point or thermal terms, and with collinear spin and no spin–orbit coupling.", "search": "The learned potential PET-MAD-S 1.6 proposed the structures: it dropped the atom on up to ten spots of each face (or of one, where they're alike) and put it at 16 random places in the sheet, all within 3.1 Å of the defect's middle, and relaxed 14 ways through, of which 2 had their minima relaxed in DFT. The minima and tops given here were then relaxed in r²SCAN+rVV10, with every atom free and the cell fixed, the tops by a climbing elastic band. The atom was also dropped into the widest channel, and straight over the potential's best landing, in r²SCAN+rVV10 itself. The path is the lowest over all those hops, which may be joined through copies by symmetry. Hops that looked far lower than the highest weren't climbed. No path was tried on which the atom stays behind in place of one of the sheet's, so a lower route may exist.", "lab_check": "The barriers are unchecked, as we found no measured one for a metal's passage through a known opening. Against related measurements, mostly on supported sheets or bulk crystals, r²SCAN+rVV10 missed two of our marks. Taking a top under the free atom's energy plus 0.3 eV as passable, it gave 4 of 5 reported outcomes (3 of them inferred with DFT's help), but not the only one that was blocked, Au at bilayer silica. For K on graphene it gave a binding 46% (0.46 eV) stronger, and a height just over 7% lower, than those on graphite, against marks of 25% and 7%. It met our marks on 6 bond lengths in graphene's holes (1.2% off on average; 4 are EXAFS fits of N-doped carbon powders) and on adatoms' sites and magnetism (5 of 6 right, but not Co's site).", "known_errors": "The search can miss a lower path or minimum. A second one, with other random starts and twice the effort, moved 5 of 58 random cases' barriers by over 0.1 eV: one down by 0.4 eV (53%), and four up by 8 to 14%. Another learned potential led DFT to a barrier over 0.1 eV lower in 2 of 27 (by 4 to 5%), and to such a deeper minimum in 1 of 28 (by 7% of its binding). Cells about twice as large moved 10 barriers by 0.05 eV on average (1.5% of their mean, but 45% of the smallest), and their binding energies by up to 7%, though the cases that depend most on the k-mesh weren't among them. In 4 cases VASP, on the same structures, differed by up to 0.02 eV in the barrier (at most 8%) and up to 0.13 eV in the binding energy (29% of that one).", "definitions": "A minimum counts if the guest has pulled none of the sheet's atoms from its place and lies within 3.9 Å of the defect's axis, or else only where no other was found. A landing is the lowest such one that an atom dropped from that side relaxed into, which can lie within the sheet, or at which the proposed paths stopped at over 2.2 Å from the middle on that side, if the way from there has the same top. A barrier is the path's top over that landing, so it leaves out the energy to get away again afterwards. The binding energy is the free atom's and the empty sheet's, less that of the deepest minimum that counts, which needn't lie on the path. A height is over the sheet's middle plane, as that lies about the atom. The solid metal is α-Ga.", "empty_sheet": {"cell": "W27Se50", "unstrained_lattice_constant_A": 3.299, "faces_are_alike": true, "widest_straight_channel_radius_to_the_nuclei_A": 1.65, "cell_moment_muB": {"r²SCAN+rVV10": 0.0, "HSE06+rVV10": 0.0, "rev-vdW-DF2": 0.0, "RPBE": 0.0}, "highest_filled_and_lowest_empty_level_from_the_upper_vacuum_eV": {"r²SCAN+rVV10": [-5.37, -4.51], "HSE06+rVV10": [-5.61, -4.37]}, "about": "This is the lowest form that was found from starts near the plain cut. One whose atoms have hopped to other sites could be lower.", "largest_move_as_the_opening_relaxed_A": 0.38}, "free_atom_moment_muB": {"r²SCAN+rVV10": 1.0, "HSE06+rVV10": 1.0, "rev-vdW-DF2": 1.0, "RPBE": 1.0}, "outcome": "In r²SCAN+rVV10 the opening holds the atom 1.8 eV more tightly than the perfect sheet does, so getting away costs more than passing.", "energies": {"barrier_from_above_eV": {"r²SCAN+rVV10": 0.55, "HSE06+rVV10": 0.5, "rev-vdW-DF2": 0.98, "RPBE": 1.27}, "binding_energy_eV": {"r²SCAN+rVV10": 2.7, "HSE06+rVV10": 2.99, "rev-vdW-DF2": 2.21, "RPBE": 1.46}, "top_over_the_free_atom_eV": {"r²SCAN+rVV10": -2.01, "HSE06+rVV10": -2.26, "rev-vdW-DF2": -1.42, "RPBE": -0.54}, "top_over_the_deepest_minimum_eV": {"r²SCAN+rVV10": 0.69, "HSE06+rVV10": 0.73, "rev-vdW-DF2": 0.8, "RPBE": 0.92}, "deepest_minimum_over_the_solid_metal_eV": {"r²SCAN+rVV10": 0.33}, "top_over_the_solid_metal_eV": {"r²SCAN+rVV10": 1.02}, "deepest_minimum_over_an_adatom_on_the_perfect_sheet_eV": {"r²SCAN+rVV10": -1.77, "HSE06+rVV10": -2.06, "rev-vdW-DF2": -1.25, "RPBE": -0.99}, "top_over_an_adatom_on_the_perfect_sheet_eV": {"r²SCAN+rVV10": -1.08, "HSE06+rVV10": -1.33, "rev-vdW-DF2": -0.46, "RPBE": -0.07}}, "agreement": {"barrier_from_above": "The 4 functionals span 0.77 eV (140% of r²SCAN+rVV10's value), and agree on the sign.", "binding_energy": "The 4 functionals span 1.53 eV (57% of r²SCAN+rVV10's value), and agree on the sign.", "top_over_the_free_atom": "The 4 functionals span 1.72 eV (86% of r²SCAN+rVV10's value), and agree on the sign."}, "rates": {"about": "log₁₀ of the passages a second of an atom at the upper landing, by Arrhenius's law with an assumed, and not calculated, attempt frequency of 10¹³ per second. It leaves out getting away on the far side, and the atom's leaving by easier ways.", "at_100_C": {"r²SCAN+rVV10": 5.6, "HSE06+rVV10": 6.2, "rev-vdW-DF2": -0.2, "RPBE": -4.2, "spread_in_decades": 10.4}, "at_400_C": {"r²SCAN+rVV10": 8.9, "HSE06+rVV10": 9.3, "rev-vdW-DF2": 5.7, "RPBE": 3.5, "spread_in_decades": 5.8}}, "landing_from_above": {"height_A": 2.66, "nearest_neighbours_A": {"W": [3.0, 3.12]}, "guest_hirshfeld_moment_muB": 0.01, "guest_bader_charge_e": 0.36, "largest_move_of_a_sheet_atom_A": 0.23, "cell_moment_muB": {"r²SCAN+rVV10": 1.0, "HSE06+rVV10": 1.0, "rev-vdW-DF2": 1.0, "RPBE": 1.0}, "highest_filled_and_lowest_empty_level_from_the_upper_vacuum_eV": {"r²SCAN+rVV10": [-5.13, -4.63], "HSE06+rVV10": [-5.4, -4.49]}}, "deepest_minimum": {"height_A": 1.4, "nearest_neighbours_A": {"W": [2.44, 2.54, 2.59]}, "guest_hirshfeld_moment_muB": 0.01, "guest_bader_charge_e": 0.11, "sheet_bonds_opened": ["W–W from 2.80 to 3.61 Å"], "largest_move_of_a_sheet_atom_A": 0.7, "cell_moment_muB": {"r²SCAN+rVV10": 1.0, "HSE06+rVV10": 1.0, "rev-vdW-DF2": 1.0, "RPBE": 1.0}, "highest_filled_and_lowest_empty_level_from_the_upper_vacuum_eV": {"r²SCAN+rVV10": [-5.07, -4.51], "HSE06+rVV10": [-5.34, -4.38]}}, "top_of_the_path": {"height_A": -0.0, "nearest_neighbours_A": {"W": [2.34, 2.36, 2.46, 2.86]}, "guest_hirshfeld_moment_muB": 0.02, "guest_bader_charge_e": -0.14, "sheet_bonds_opened": ["W–W from 2.80 to 3.90 Å"], "largest_move_of_a_sheet_atom_A": 1.04, "cell_moment_muB": {"r²SCAN+rVV10": 1.0, "HSE06+rVV10": 1.0, "rev-vdW-DF2": 1.0, "RPBE": 1.0}, "highest_filled_and_lowest_empty_level_from_the_upper_vacuum_eV": {"r²SCAN+rVV10": [-5.31, -4.64], "HSE06+rVV10": [-5.54, -4.47]}, "energy_of_bending_the_sheet_alone_eV": 2.75}, "path": {"about": "From above to below, in r²SCAN+rVV10, without the finer mesh. Energies count from the landing from above, and the images' include the smearing's entropy.", "steps": [{"minimum_eV": 0.0, "height_A": 2.66, "nearest_neighbours_A": {"W": [3.0, 3.12]}}, {"hop": "climbed", "top_eV": 0.14, "images_height_A": [2.66, 2.3, 1.94, 1.61, 1.4], "images_eV": [0.0, 0.14, -0.03, -0.12, -0.19], "images_cell_moment_muB": [1.0, 1.0, 1.0, 1.0, 1.0]}, {"minimum_eV": -0.19, "height_A": 1.4, "nearest_neighbours_A": {"W": [2.44, 2.54, 2.59]}}, {"hop": "climbed", "top_eV": 0.52, "images_height_A": [1.4, 1.06, 0.57, -0.0, -0.42, -0.81, -1.15, -1.4], "images_eV": [-0.19, -0.08, 0.24, 0.52, 0.35, 0.06, -0.13, -0.19], "images_cell_moment_muB": [1.0, 1.0, 1.0, 1.0, 1.0, 1.0, 1.0, 1.0]}, {"minimum_eV": -0.19, "height_A": -1.4, "nearest_neighbours_A": {"W": [2.44, 2.54, 2.59]}}, {"hop": "a copy of another by symmetry", "top_eV": 0.14, "images_height_A": [-1.4, -1.61, -1.94, -2.3, -2.66], "images_eV": [-0.19, -0.12, -0.03, 0.14, 0.0], "images_cell_moment_muB": [1.0, 1.0, 1.0, 1.0, 1.0]}, {"minimum_eV": 0.0, "height_A": -2.66, "nearest_neighbours_A": {"W": [3.0, 3.12]}}], "crosses_this_far_from_the_axis_A": 1.5, "higher_paths_tops_eV": [0.62]}, "structures": {"about": "Cartesian positions in Å, from r²SCAN+rVV10, of the guest and of 24 of the sheet's atoms about its way.", "cell": [[14.846, 8.572, 0.0], [-14.846, 8.572, 0.0], [0.0, 0.0, 17.0]], "empty": ["W 4.07 -3.30 0.00", "W 2.13 -0.62 0.00", "Se 3.93 -1.40 1.64", "Se 3.93 -1.40 -1.64", "Se -3.95 1.44 1.66", "Se -3.95 1.44 -1.66", "W -0.66 -0.38 0.00", "W -2.23 2.23 0.00", "W 0.53 2.15 0.00", "Se 2.18 1.26 1.67", "Se 2.18 1.26 -1.67", "Se 0.76 4.10 1.64", "Se 0.76 4.10 -1.64", "W 3.99 2.30 0.00", "W -2.34 -3.18 0.00", "Se -0.73 -4.14 1.66", "Se -0.73 -4.14 -1.66", "W 0.82 -3.04 0.00", "Se 2.39 -4.18 1.64", "Se 2.39 -4.18 -1.64", "Se -4.03 -4.21 1.64", "W -3.93 -0.43 0.00", "Se -2.17 -1.25 1.72", "Se -2.17 -1.25 -1.72"], "landing_from_above": ["Ga 0.98 -1.43 2.66", "W 4.10 -3.32 0.01", "W 2.18 -0.68 0.02", "Se 3.99 -1.42 1.67", "Se 3.96 -1.41 -1.64", "Se -3.98 1.44 1.65", "Se -3.98 1.44 -1.67", "W -0.77 -0.19 -0.05", "W -2.25 2.22 -0.01", "W 0.54 2.18 0.01", "Se 2.19 1.27 1.69", "Se 2.18 1.25 -1.64", "Se 0.76 4.13 1.66", "Se 0.76 4.12 -1.64", "W 3.99 2.29 0.01", "W -2.36 -3.19 -0.01", "Se -0.73 -4.13 1.65", "Se -0.73 -4.13 -1.65", "W 0.89 -3.05 0.00", "Se 2.42 -4.21 1.65", "Se 2.42 -4.20 -1.65", "Se -4.04 -4.21 1.64", "W -3.98 -0.44 -0.01", "Se -2.20 -1.23 1.68", "Se -2.22 -1.26 -1.72"], "deepest_minimum": ["Ga 0.23 -1.27 1.43", "W 4.14 -3.35 0.04", "W 2.38 -0.79 0.06", "Se 4.10 -1.45 1.72", "Se 4.03 -1.47 -1.65", "Se -4.10 1.48 1.65", "Se -4.08 1.48 -1.68", "W -1.10 0.17 -0.02", "W -2.42 2.34 0.00", "W 0.56 2.22 0.01", "Se 2.30 1.28 1.63", "Se 2.20 1.18 -1.60", "Se 0.76 4.13 1.66", "Se 0.76 4.11 -1.66", "W 4.02 2.30 -0.01", "W -2.34 -3.15 0.03", "Se -0.73 -4.19 1.70", "Se -0.66 -4.10 -1.59", "W 1.06 -3.27 0.10", "Se 2.55 -4.34 1.75", "Se 2.51 -4.26 -1.66", "Se -4.04 -4.20 1.63", "W -4.10 -0.42 -0.03", "Se -2.43 -1.21 1.74", "Se -2.31 -1.22 -1.70"], "top_of_the_path": ["Ga 0.09 -1.47 0.00", "W 4.11 -3.38 0.00", "W 2.43 -0.73 0.00", "Se 4.05 -1.49 1.70", "Se 4.05 -1.49 -1.70", "Se -4.17 1.51 1.69", "Se -4.17 1.51 -1.69", "W -1.29 0.46 0.00", "W -2.59 2.47 0.00", "W 0.59 2.27 0.00", "Se 2.27 1.26 1.61", "Se 2.27 1.26 -1.61", "Se 0.75 4.14 1.66", "Se 0.75 4.14 -1.66", "W 4.04 2.31 0.00", "W -2.23 -3.14 0.00", "Se -0.70 -4.26 1.68", "Se -0.70 -4.26 -1.68", "W 1.08 -3.59 0.00", "Se 2.59 -4.40 1.75", "Se 2.59 -4.40 -1.75", "Se -3.96 -4.16 1.62", "W -4.11 -0.39 0.00", "Se -2.30 -1.12 1.72", "Se -2.31 -1.12 -1.73"]}, "run_times": ["relaxation with r²SCAN+rVV10 in our DFT code (3 atoms): 8 s on 8 vCPUs (AMD EPYC).", "starting structures, relaxed by the learned potential PET-MAD-S 1.6 (77 atoms): 65 s on 4 vCPUs (AMD EPYC).", "r²SCAN+rVV10 relaxations in our DFT code, with searches for lower electronic states, 25 runs (77 to 78 atoms): 145 to 557 s each on 16 vCPUs (AMD EPYC, Intel Xeon).", "a search for resting places and paths, by the learned potential PET-MAD-S 1.6 (78 atoms): 669 s on 8 vCPUs (Intel Xeon).", "r²SCAN+rVV10 climbing elastic band in our DFT code, with a search for lower electronic states at its top, 3 runs (78 atoms): 858 to 2,652 s each on 16 vCPUs (AMD EPYC, Intel Xeon).", "single points in our DFT code, with searches for lower electronic states, by r²SCAN+rVV10, rev-vdW-DF2, RPBE, 5 runs (1 to 78 atoms): 396 to 1,338 s each on 16 vCPUs (AMD EPYC, Intel Xeon).", "HSE06+rVV10 single point in our DFT code, started from r²SCAN+rVV10's, with searches for lower electronic states, 3 runs (78 atoms): 39 to 47 s each on one H100.", "single points in our DFT code, with searches for lower electronic states, by r²SCAN+rVV10 (77 atoms): 596 s on 16 vCPUs (Intel Xeon).", "HSE06+rVV10 single point in our DFT code, started from r²SCAN+rVV10's, with searches for lower electronic states, 2 runs (1 to 77 atoms): 32 to 48 s each on one H200.", "r²SCAN+rVV10 relaxation of the solid metal in our DFT code (4 atoms): 25 s on 8 vCPUs (AMD EPYC)."]}